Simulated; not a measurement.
{"formula": "Cs2CeS2Br2", "space_group": "I4/mmm", "property": "effective masses", "method": {"name": "r²SCAN+rVV10 without spin–orbit coupling or phonons, as the bare bands' conductivity masses, averaged over each edge's carriers at 300 K", "program": "The DFT code and BoltzTraP2 26.3.1"}, "notes": ["A carrier's mass is the harmonic mean over directions.", "The distance to the next band is the least at one k-point, among the states within 0.1 eV of the edge.", "Values are capped at 50 mₑ. A heavier mass is only rough, and the interpolation's noise can make it far too light.", "Coordinates of k are in the reciprocal axes of the conventional cell.", "The remaining notes are on the crystal's structure and ground state.", "r²SCAN leaves the 4f electron of trivalent Ce at the Fermi level, which can make an insulator a metal. A partly filled 4f shell has several states in r²SCAN, and a calculation can end in one that is up to 0.1 eV per atom above the lowest."], "caution": "Some of these results are doubtful; see the notes after them.", "values": {"electron_mass_mₑ": "over 50", "electron_masses_by_direction_mₑ": {"in the ab plane": 45, "along c": "over 50"}, "electron_density_of_states_mass_mₑ": 46, "effective_density_of_conduction_states_at_300_K_per_cm3": 7.8e+21, "conduction_bottom_at": "zone-boundary point k = (0.5, 0.5, 0)", "distance_to_the_next_conduction_band_eV": 0.02, "hole_mass_mₑ": 0.71, "hole_masses_by_direction_mₑ": {"in the ab plane": 0.48, "along c": "over 50"}, "hole_density_of_states_mass_mₑ": 1.7, "effective_density_of_valence_states_at_300_K_per_cm3": 5.5e+19, "valence_top_at": "zone-boundary point k = (0.5, 0.5, 0.5)", "distance_to_the_next_valence_band_eV": 1.17}, "structure": {"cell": {"a": 5.318, "c": 18.07}, "sites": [["Cs", "4e", 0, 0, 0.3627], ["Ce", "2a", 0, 0, 0], ["S", "4c", 0, 0.5, 0], ["Br", "4e", 0, 0, 0.1619]], "relaxed_in": "r²SCAN+rVV10", "starting_structure": "a calculated one from the Alexandria database"}, "ground_state": {"method": "r²SCAN+rVV10", "program": "dft", "energy_above_hull_meV_per_atom": 90, "magnetic_order": "none"}, "notes_on_the_results": {"notes": ["Electrons, whose edge lies at the zone-boundary point k = (0.5, 0.5, 0): 44.7 mₑ in the ab plane and 1900 along c, with a harmonic mean of 66. Their density-of-states mass, with all bands and valleys, is 45.8 mₑ. At the edge's own wavevector, the next band lies 0.02 eV higher. Among the states within 0.1 eV of the edge, that vertical distance is no smaller.", "The valence band comes within 0.02 eV of its top at the zone-boundary point k = (0.5, 0.5, 0) too.", "Holes, whose edge lies at the zone-boundary point k = (0.5, 0.5, 0.5): 0.48 mₑ in the ab plane and over 100000 along c, with a harmonic mean of 0.71. Their band comes within 0.02 eV of that edge at the zone-boundary point k = (0.5, 0.5, 0), where the gap counts as direct. Their density-of-states mass, with all bands and valleys, is 1.69 mₑ. At the edge's own wavevector, the next band lies 1.35 eV lower. Among the states within 0.1 eV of the edge, that vertical distance falls to about 1.17 eV.", "The gap of these bands, 0.62 eV, is well under HSE06's with spin–orbit coupling, 1.16, so their edges may be other states than the real ones, or have other shapes.", "The conduction band may be cerium's 4f, which r²SCAN misplaces.", "The remaining notes are on the crystal's structure and ground state.", "At its size, the gap in r²SCAN+rVV10 is typically 20 to 40% too narrow, by our tests, and can be under half the real one.", "Its Ce comes out tetravalent, with no moment, which is doubtful in a compound without N, O, F or Cl: in our tests Ce was trivalent in all 30 such compounds that had a gap and a measured structure, though most of their formulas ask for that. So the real crystal, if it exists, may have moments on Ce, and then a narrower gap or none, whatever the method's usual error."], "on_the_method": {"known_error": "We have no test on bands as narrow as its electrons', whose masses depend strongly on the functional, and whose real carriers often hop as small polarons."}}, "run_times": {"this_property": ["r²SCAN+rVV10 single point with band energies, 2 runs (7 atoms, 100 k-points): 8 s (bands at 1 k-point) and 14 s (bands at 30 k-points) on 4 vCPUs (Intel Xeon).", "r²SCAN+rVV10 single point with band energies, 4 runs (7 atoms, 100 k-points): from 4 s (bands at 154 k-points) to 17 s (bands at 320 k-points) on 16 vCPUs, summing to 35 s.", "BoltzTraP2, band interpolation and Boltzmann transport (7 atoms, 8 bands, 322 irreducible k-points): 4 s on 4 vCPUs (AMD EPYC).", "Together these used 11 vCPU-minutes."]}}